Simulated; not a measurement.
{"formula": "Sc4ZnIn3", "space_group": "P4/mmm", "property": "plasma frequency and Fermi velocity", "method": {"name": "r²SCAN", "program": "The DFT code and BoltzTraP2 26.3.1", "known_error": "In our tests on 28 metals, its plasma frequencies missed the measured ones by 13% in the median and were mostly too high, most of all in the magnets Fe and FeSn, at 1.7 and 2.6 times the measured."}, "notes": ["BoltzTraP2 interpolated the bands from 304 irreducible k-points. The sums over the Fermi surface are at 300 K, without spin–orbit coupling. The plasma frequency is Drude's, unscreened. All electrons are taken to have one mean free path λ, which isn't calculated. Correlations that make electrons heavier are left out.", "These are the figures of the magnetic order that is given, and can change much with that order."], "caution": "The crystal's structure or ground state is in some doubt; see the notes after the results.", "structure": {"cell": {"a": 3.328, "c": 15.423}, "sites": [["Sc", "2g", 0, 0, 0.1066], ["Sc", "2g", 0, 0, 0.3674], ["Zn", "1c", 0.5, 0.5, 0], ["In", "1d", 0.5, 0.5, 0.5], ["In", "2h", 0.5, 0.5, 0.2356]], "relaxed_in": "r²SCAN", "starting_structure": "a calculated one from the Alexandria database"}, "values": {"plasma_frequency_eV": 3.13, "rms_fermi_velocity_1e5_m_per_s": 4.37, "resistivity_times_mean_free_path_1e-16_ohm_m2": 25.8, "lowest_plasma_frequency_eV": 1.65, "highest_plasma_frequency_eV": 3.65, "resistivity_times_mean_free_path_along_best_axis_1e-16_ohm_m2": 19.6, "resistivity_times_mean_free_path_along_worst_axis_1e-16_ohm_m2": 70.7}, "ground_state": {"method": "r²SCAN", "program": "dft", "energy_above_hull_meV_per_atom": 10, "magnetic_order": "antiferromagnetic"}, "notes_on_the_results": {"notes": ["The plasma frequency is 3.65 eV in the ab plane and 1.65 along c, with a root mean square of 3.13. On their own k-mesh, these sums have 0.42 states per eV and atom at the Fermi level.", "The resistivity times λ is 19.6 × 10⁻¹⁶ Ω m² in the ab plane and 70.7 along c, with a harmonic mean of 25.8.", "The remaining notes are on the crystal's structure and ground state.", "DFT often gives a metal weak moments that the real one lacks, so this one's may not be real."]}, "run_times": {"this_property": ["r²SCAN single point with band energies, 5 runs (8 atoms, 512 k-points, spin-polarised): from 20 s (bands at 56 k-points) to 35 s (bands at 320 k-points) on 16 vCPUs (AMD EPYC), summing to 2.4 min.", "BoltzTraP2, band interpolation and Boltzmann transport, 3 runs (8 atoms): from 7 s (16 bands, 56 irreducible k-points) to 11 s (16 bands, 304 irreducible k-points) on 4 vCPUs (Intel Xeon), summing to 25 s.", "Together these used 40 vCPU-minutes."]}}